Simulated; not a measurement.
{"material": "amorphous Nb₄₀Ti₃₄La₂₆ oxide", "family": "optical oxide films and glasses", "design": {"base": "Nb", "second": "La", "second_percent": 26, "third": "Ti", "third_percent": 34, "fourth": null, "fourth_percent": 0}, "nominal_atomic_percent": {"La": 8.47, "Nb": 13.03, "O": 67.43, "Ti": 11.07}, "method": "One cell of this glass, which learned potentials quenched from the melt and DFT then relaxed. One cell's values scatter about the glass's. Springs kept the hot anions from pairing. So fast a quench leaves more disorder than a real glass has, and the composition may really crystallise or unmix. VASP then calculated the cells in r²SCAN+rVV10 at one k-point, without spin. A cell counts as relaxed if no force is over 0.15 eV/Å. A learned potential proposes how the ions follow a strain or a field, and directions in which it slides are pinned. That can leave one cell's modulus a fifth too high. The moduli are Voigt's averages, an upper bound. Neighbours are counted within 1.32 times the cation's usual distance to its three nearest anions, and their means are over the cations. The mean bond length averages each kind of bond's median. The formation energy is from the elements' crystals and molecules, whose runs had their own cutoff and k-meshes, with no correction. The electrons' responses are plain r²SCAN's. The spectrum is of independent electrons on a finer mesh, with the empty bands raised by HSE06's shift. Tauc's line is fitted where α is 30,000 to 200,000 per cm, and no gap is given where it ends well below the cells' lowest transitions. The index is at 633 nm, from ε∞ in a finite field, with that spectrum's dispersion.", "check_against_measurements": {"summary": "Against measurements on dense films and bulk glasses of oxides and oxynitrides, this method's mean error, and its root-mean-square error in a change, were: density 1% low and 5% (45 cases); Young's modulus 18% low and 21% (29 cases); index 1% high and 3% (34 cases); dielectric constant κ 3% low and 37% (76 cases); Tauc gap 13% low and 23% (31 cases, and 1 with no value). Over amorphous materials of all sorts, they were 1% high and 2% for 50 bond lengths, and 1% high and 13% for 53 coordination numbers. No formation energy or thermal conductivity was compared.", "properties": {"density": {"bar": "met", "least_change_taken_as_resolved": "12%"}, "Young's modulus": {"bar": "missed, with an error in a change of 21% (23% among films), against a bar of 11% and 64% for predicting no change", "least_change_taken_as_resolved": "26%"}, "refractive index": {"bar": "missed, with an error in a change of 4.1% among films, against a bar of 3.5% and 19% for predicting no change", "least_change_taken_as_resolved": "7%"}, "dielectric constant κ": {"bar": "missed, with an error in a change of 37% (45% among films), against a bar of 15% and 90% for predicting no change", "least_change_taken_as_resolved": "57%"}, "Tauc gap": {"bar": "missed, with an error in a change of 23%, against a bar of 9% and 39% for predicting no change", "least_change_taken_as_resolved": "26%"}, "mean bond length": {"bar": "missed, with an error in a change of 2.7% among films, against a bar of 2% and 22% for predicting no change", "least_change_taken_as_resolved": "4%"}, "mean coordination number": {"bar": "missed, with an error in a change of 13% (15% among films), against a bar of 10% and 69% for predicting no change", "least_change_taken_as_resolved": "17%"}}}, "atoms_in_the_cell": {"La": 9, "Nb": 13, "O": 70, "Ti": 12}, "density_g_per_cm3": 4.667, "youngs_modulus_gpa": 73.825, "mean_coordination": 5.971, "mean_bond_length_angstrom": 2.129, "formation_energy_ev_per_atom": -3.27, "static_dielectric_constant": 21.168, "refractive_index": 2.14, "tauc_gap_ev": 4.308, "bulk_modulus_gpa": 67.882, "shear_modulus_gpa": 27.991, "electronic_dielectric_constant": 4.375, "hse06_gap_between_levels_at_gamma_ev": 4.414, "failures": [], "structure_from_the_learned_potential": {"cubic_cell_side_angstrom": 11.414, "positions_angstrom": {"La": [[4.214, 1.574, 4.313], [10.041, 0.826, 0.892], [6.606, 10.355, 2.281], [3.16, 1.016, 7.887], [1.294, 4.337, 7.226], [9.324, 3.544, 9.515], [5.283, 9.426, 9.664], [8.211, 7.7, 5.016], [1.738, 9.755, 1.316]], "Nb": [[0.201, 0.249, 9.422], [4.887, 9.644, 5.776], [8.582, 10.06, 7.686], [9.366, 8.518, 1.526], [1.537, 5.835, 1.699], [4.644, 0.769, 11.341], [7.174, 6.693, 0.268], [4.383, 7.317, 2.034], [1.621, 8.455, 8.428], [6.961, 1.843, 6.941], [7.217, 3.538, 0.805], [9.604, 10.933, 4.251], [1.422, 10.957, 4.526]], "O": [[5.05, 4.142, 4.394], [7.415, 9.972, 9.058], [1.299, 8.306, 6.458], [5.676, 6.707, 3.336], [1.894, 0.804, 3.261], [0.644, 1.571, 7.623], [8.671, 9.365, 3.344], [3.269, 10.956, 0.084], [10.114, 3.446, 6.982], [1.779, 9.29, 3.81], [9.849, 5.986, 9.32], [2.775, 3.456, 8.778], [0.44, 8.16, 9.886], [11.041, 10.834, 3.088], [10.373, 2.143, 2.851], [4.515, 10.24, 7.478], [7.14, 8.166, 1.498], [6.437, 8.752, 6.105], [2.495, 7.503, 1.227], [0.313, 6.148, 0.357], [2.903, 11.341, 5.616], [9.21, 9.783, 5.737], [9.379, 1.257, 5.239], [11.148, 8.614, 1.465], [0.213, 10.862, 11.074], [9.001, 7.266, 0.091], [0.377, 4.558, 2.726], [4.462, 1.511, 1.948], [7.417, 4.808, 10.74], [8.862, 10.176, 0.862], [3.743, 8.269, 5.173], [0.902, 2.211, 1.135], [10.137, 10.723, 8.361], [7.393, 5.448, 1.742], [2.403, 4.519, 0.666], [11.335, 11.292, 5.602], [5.251, 4.225, 1.649], [9.513, 6.852, 3.003], [2.36, 5.843, 5.62], [3.672, 2.588, 11.16], [4.776, 0.566, 9.494], [3.283, 8.232, 9.031], [10.067, 6.052, 5.61], [1.664, 1.425, 9.923], [5.15, 1.75, 6.633], [1.235, 6.375, 8.402], [3.183, 5.966, 3.021], [7.343, 3.154, 2.847], [8.342, 0.552, 3.119], [0.578, 2.627, 5.016], [5.406, 10.891, 4.437], [10.265, 1.453, 9.956], [0.458, 4.25, 9.826], [2.751, 3.319, 3.124], [8.943, 2.931, 0.456], [9.621, 4.064, 4.248], [1.517, 10.408, 8.476], [6.91, 7.266, 9.731], [8.75, 8.07, 7.577], [4.393, 9.109, 2.252], [7.548, 0.086, 6.849], [5.17, 6.952, 0.368], [0.752, 6.841, 3.665], [2.973, 3.296, 5.786], [6.334, 2.102, 0.145], [7.506, 5.453, 4.794], [7.457, 2.499, 8.53], [7.671, 2.992, 5.597], [7.998, 5.344, 7.494], [5.926, 10.782, 0.187]], "Ti": [[0.141, 6.282, 9.91], [2.006, 7.584, 4.985], [10.999, 1.813, 6.167], [10.63, 5.766, 3.82], [1.98, 3.188, 10.342], [3.804, 3.253, 1.476], [8.279, 6.707, 8.641], [8.786, 2.444, 3.8], [8.899, 4.552, 5.983], [0.796, 2.616, 2.803], [3.287, 4.564, 4.549], [6.416, 5.009, 3.44]]}}, "structure_relaxed_by_dft": {"cubic_cell_side_angstrom": 11.39, "positions_angstrom": {"La": [[4.172, 1.568, 4.302], [10.003, 0.832, 0.883], [6.605, 10.346, 2.294], [3.167, 1.038, 7.863], [1.284, 4.322, 7.224], [9.323, 3.557, 9.491], [5.265, 9.41, 9.667], [8.186, 7.671, 5.01], [1.727, 9.754, 1.288]], "Nb": [[0.211, 0.243, 9.396], [4.873, 9.642, 5.774], [8.578, 10.007, 7.692], [9.345, 8.489, 1.528], [1.515, 5.884, 1.729], [4.641, 0.791, 11.319], [7.132, 6.694, 0.254], [4.386, 7.335, 2.057], [1.626, 8.437, 8.39], [6.966, 1.818, 6.91], [7.209, 3.555, 0.79], [9.587, 10.89, 4.262], [1.409, 10.922, 4.502]], "O": [[5.042, 4.112, 4.372], [7.451, 9.879, 9.092], [1.283, 8.316, 6.407], [5.674, 6.704, 3.364], [1.878, 0.794, 3.232], [0.657, 1.542, 7.609], [8.647, 9.343, 3.347], [3.306, 10.883, 0.048], [10.108, 3.442, 6.975], [1.765, 9.254, 3.779], [9.815, 5.991, 9.308], [2.759, 3.433, 8.771], [0.456, 8.162, 9.868], [11.019, 10.775, 3.088], [10.36, 2.1, 2.87], [4.512, 10.228, 7.484], [7.114, 8.146, 1.524], [6.407, 8.717, 6.097], [2.518, 7.516, 1.227], [0.336, 6.156, 0.341], [2.912, 11.27, 5.586], [9.194, 9.75, 5.738], [9.344, 1.235, 5.264], [11.129, 8.541, 1.477], [0.209, 10.844, 11.064], [8.955, 7.27, 0.064], [0.348, 4.528, 2.693], [4.435, 1.523, 1.944], [7.399, 4.82, 10.701], [8.858, 10.157, 0.875], [3.737, 8.257, 5.16], [0.89, 2.225, 1.105], [10.154, 10.661, 8.336], [7.38, 5.446, 1.731], [2.395, 4.538, 0.71], [11.298, 11.242, 5.593], [5.247, 4.239, 1.635], [9.473, 6.832, 2.991], [2.333, 5.828, 5.596], [3.647, 2.603, 11.152], [4.778, 0.62, 9.472], [3.289, 8.193, 8.982], [10.064, 6.032, 5.589], [1.667, 1.419, 9.92], [5.157, 1.735, 6.592], [1.189, 6.389, 8.335], [3.186, 5.976, 3.027], [7.345, 3.168, 2.834], [8.318, 0.561, 3.129], [0.574, 2.592, 5.011], [5.443, 10.891, 4.448], [10.234, 1.441, 9.909], [0.444, 4.251, 9.787], [2.726, 3.328, 3.137], [8.938, 2.946, 0.455], [9.615, 4.041, 4.227], [1.534, 10.384, 8.461], [6.857, 7.251, 9.704], [8.732, 8.016, 7.542], [4.388, 9.124, 2.3], [7.523, 0.041, 6.879], [5.14, 6.981, 0.363], [0.754, 6.795, 3.611], [2.975, 3.279, 5.792], [6.306, 2.12, 0.144], [7.509, 5.425, 4.777], [7.453, 2.507, 8.486], [7.67, 2.977, 5.557], [7.988, 5.309, 7.475], [5.934, 10.789, 0.192]], "Ti": [[0.132, 6.29, 9.873], [2.005, 7.584, 4.95], [10.97, 1.792, 6.169], [10.587, 5.722, 3.796], [1.962, 3.18, 10.342], [3.782, 3.279, 1.485], [8.234, 6.681, 8.623], [8.744, 2.428, 3.809], [8.887, 4.543, 5.969], [0.775, 2.617, 2.785], [3.281, 4.556, 4.557], [6.399, 5.004, 3.429]]}}, "run_times": ["melt and quench on the learned potential PET-MAD-S 1.6 (with VASP's single points, to correct its pressure), 6 runs (101 to 104 atoms): 6,020 to 7,643 s each on 4 vCPUs (AMD EPYC, Intel Xeon).", "r²SCAN+rVV10 relaxation in VASP, 6 runs (101 to 104 atoms): 490 to 1,703 s each on 16 vCPUs (AMD EPYC, Intel Xeon).", "r²SCAN response to a field in VASP, 4 runs (101 to 104 atoms): 2,447 to 5,023 s each on 16 vCPUs (AMD EPYC, Intel Xeon).", "r²SCAN+rVV10 force constants in VASP, 4 runs (101 to 104 atoms): 728 to 1,877 s each on 16 vCPUs (AMD EPYC, Intel Xeon).", "r²SCAN+rVV10 elastic constants in VASP, 6 runs (101 to 104 atoms): 1,344 to 1,886 s each on 16 vCPUs (AMD EPYC, Intel Xeon).", "HSE06 levels in VASP, 4 runs (101 to 104 atoms): 437 to 588 s each on 16 vCPUs (AMD EPYC, Intel Xeon).", "r²SCAN optical spectrum in VASP, 4 runs (101 to 104 atoms): 830 to 1,570 s each on 16 vCPUs (AMD EPYC, Intel Xeon).", "r²SCAN response to a field in VASP (again, by damped steps, as the Born charges had missed their sum rule), 2 runs (101 to 102 atoms): 3,202 to 7,106 s each on 16 vCPUs (AMD EPYC, Intel Xeon)."]}